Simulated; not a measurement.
{"series": "Wet etching by H₂O₂, as an oxidant, with 3 further water molecules: Si–CH₂SiH₃, with OH or F on the centre", "what_changes": "the number of F groups on the centre", "about": "These values are gathered from the members' own records, and the series may have further members that aren't given here. A pair of members is compared in the methods that have both. The methods disagree on it if two put it in opposite orders, each by more than any stated margin, and it's otherwise too close to tell if one is within that margin. Signs are counted likewise. A percentage is null where the mean size is within the margin. Agreement between methods doesn't show that they're right.", "quantities": [{"quantity": "the free-energy barrier at 25 °C, in kJ/mol, as the largest rise from the separate reactants, their complex or an intermediate", "methods_and_checks": ["Each cluster is a free molecule, whose name gives the bond that breaks after a dash, or as atoms 1 and 2 of its SMILES, and one step's rate isn't a film's etch rate. The functionals' values are def2-TZVPD single points by PySCF 2.15.1, in SMD water unless another continuum is named, on B3LYP-D4's structures, which a learned potential proposed, and with B3LYP-D4's vibrations. Any CCSD(T) is Psi4 1.11's DLPNO, with MP2's correction to the basis limit and ωB97M-V's solvation. The separate reactants are the cluster alone, and the etchant with its waters, each at 1 mol/L but for water, which is pure. Every method's barrier is along the path whose top is the lowest found by ωB97M-V, though it may start from a minimum beside that path, and every method's highest free energy is on that same path, which needn't be the lowest by the other methods. These calculations missed their check against measurements. ωB97M-V's barriers are 13 kJ/mol (17%) off on average for molecules in water, and order 49 of 53 clearly different pairs rightly, but its differences are about as far off as the measured ones are large. Against films' etch rates it's 27 kJ/mol (30%) off for Si, Ge and their compounds, and 44 (54%) too low for metals' oxides. It orders only 24 of 35 clear pairs of films rightly, and wrongly makes nitride faster than silica in dilute HF, and Ge slower than Si in H₂O₂.", "In our oxidations by peroxides, ωB97M-V is on average 14 kJ/mol (about 12% of the barrier) above CCSD(T) at 100 highest saddles whose O–O is over 1.7 Å, by up to 49, but on average level with it at 292 shorter ones. So a barrier with a long O–O is probably too high, and its choice between two mechanisms with unlike O–O lengths is unreliable.", "The products' complex is the lowest oxidised form that was found, which may lie further steps beyond the last saddle."], "members": [{"member": "Si(OH)₃–CH₂SiH₃", "note": "Oxidation in several steps.", "ωB97M-V": 164.3, "PBE0-D3(BJ)": 150.7, "r²SCAN-D4": 115.0, "LC-ωPBE-D3(BJ)": 184.9, "ωB97M-V in C-PCM": 166.0}, {"member": "Si(OH)₂F–CH₂SiH₃", "note": "Oxidation in several steps.", "ωB97M-V": 143.9, "PBE0-D3(BJ)": 128.8, "r²SCAN-D4": 90.6, "LC-ωPBE-D3(BJ)": 167.9, "ωB97M-V in C-PCM": 144.1}, {"member": "Si(OH)F₂–CH₂SiH₃", "note": "Oxidation in several steps.", "ωB97M-V": 135.3, "PBE0-D3(BJ)": 118.8, "r²SCAN-D4": 80.2, "LC-ωPBE-D3(BJ)": 159.0, "CCSD(T)": 132.9, "ωB97M-V in C-PCM": 134.2}, {"member": "SiF₃–CH₂SiH₃", "note": "Oxidation in several steps.", "ωB97M-V": 132.3, "PBE0-D3(BJ)": 115.4, "r²SCAN-D4": 74.1, "LC-ωPBE-D3(BJ)": 154.3, "CCSD(T)": 128.6, "ωB97M-V in C-PCM": 137.8}], "agreement": {"margin": 4.0, "all methods": {"on_each_member's_sign": {"agree": 4, "disagree": 0}, "on_each_pair's_order": {"agree": 5, "disagree": 0, "too_close_to_tell": 1}}, "PBE0-D3(BJ) against ωB97M-V": {"on_each_member's_sign": {"agree": 4, "disagree": 0}, "on_each_pair's_order": {"agree": 5, "disagree": 0, "too_close_to_tell": 1}, "mean_difference": -15.5, "mean_absolute_difference_as_percent_of_the_mean_size": 10.8, "mean_absolute_difference_in_changes_between_members_as_percent_of_their_mean_size": 10.8}, "r²SCAN-D4 against ωB97M-V": {"on_each_member's_sign": {"agree": 4, "disagree": 0}, "on_each_pair's_order": {"agree": 5, "disagree": 0, "too_close_to_tell": 1}, "mean_difference": -54.0, "mean_absolute_difference_as_percent_of_the_mean_size": 37.5, "mean_absolute_difference_in_changes_between_members_as_percent_of_their_mean_size": 27.2}, "LC-ωPBE-D3(BJ) against ωB97M-V": {"on_each_member's_sign": {"agree": 4, "disagree": 0}, "on_each_pair's_order": {"agree": 5, "disagree": 0, "too_close_to_tell": 1}, "mean_difference": 22.6, "mean_absolute_difference_as_percent_of_the_mean_size": 15.7, "mean_absolute_difference_in_changes_between_members_as_percent_of_their_mean_size": 11.4}, "ωB97M-V in C-PCM against ωB97M-V": {"on_each_member's_sign": {"agree": 4, "disagree": 0}, "on_each_pair's_order": {"agree": 5, "disagree": 0, "too_close_to_tell": 1}, "mean_difference": 1.57, "mean_absolute_difference_as_percent_of_the_mean_size": 1.5, "mean_absolute_difference_in_changes_between_members_as_percent_of_their_mean_size": 20.4}, "CCSD(T) against ωB97M-V": {"on_each_member's_sign": {"agree": 2, "disagree": 0}, "on_each_pair's_order": {"agree": 0, "disagree": 0, "too_close_to_tell": 1}, "mean_difference": -3.05, "mean_absolute_difference_as_percent_of_the_mean_size": 2.3, "mean_absolute_difference_in_changes_between_members_as_percent_of_their_mean_size": null}}}, {"quantity": "the path's highest free energy above the separate reactants at 25 °C, in kJ/mol", "methods_and_checks": ["Each cluster is a free molecule, whose name gives the bond that breaks after a dash, or as atoms 1 and 2 of its SMILES, and one step's rate isn't a film's etch rate. The functionals' values are def2-TZVPD single points by PySCF 2.15.1, in SMD water unless another continuum is named, on B3LYP-D4's structures, which a learned potential proposed, and with B3LYP-D4's vibrations. Any CCSD(T) is Psi4 1.11's DLPNO, with MP2's correction to the basis limit and ωB97M-V's solvation. The separate reactants are the cluster alone, and the etchant with its waters, each at 1 mol/L but for water, which is pure. Every method's barrier is along the path whose top is the lowest found by ωB97M-V, though it may start from a minimum beside that path, and every method's highest free energy is on that same path, which needn't be the lowest by the other methods. These calculations missed their check against measurements. ωB97M-V's barriers are 13 kJ/mol (17%) off on average for molecules in water, and order 49 of 53 clearly different pairs rightly, but its differences are about as far off as the measured ones are large. Against films' etch rates it's 27 kJ/mol (30%) off for Si, Ge and their compounds, and 44 (54%) too low for metals' oxides. It orders only 24 of 35 clear pairs of films rightly, and wrongly makes nitride faster than silica in dilute HF, and Ge slower than Si in H₂O₂.", "In our oxidations by peroxides, ωB97M-V is on average 14 kJ/mol (about 12% of the barrier) above CCSD(T) at 100 highest saddles whose O–O is over 1.7 Å, by up to 49, but on average level with it at 292 shorter ones. So a barrier with a long O–O is probably too high, and its choice between two mechanisms with unlike O–O lengths is unreliable.", "The products' complex is the lowest oxidised form that was found, which may lie further steps beyond the last saddle."], "members": [{"member": "Si(OH)₃–CH₂SiH₃", "ωB97M-V": 164.3, "PBE0-D3(BJ)": 150.7, "r²SCAN-D4": 115.0, "LC-ωPBE-D3(BJ)": 184.9, "ωB97M-V in C-PCM": 166.0}, {"member": "Si(OH)₂F–CH₂SiH₃", "ωB97M-V": 143.9, "PBE0-D3(BJ)": 128.8, "r²SCAN-D4": 90.6, "LC-ωPBE-D3(BJ)": 167.9, "ωB97M-V in C-PCM": 144.1}, {"member": "Si(OH)F₂–CH₂SiH₃", "ωB97M-V": 135.3, "PBE0-D3(BJ)": 118.8, "r²SCAN-D4": 80.2, "LC-ωPBE-D3(BJ)": 159.0, "CCSD(T)": 132.9, "ωB97M-V in C-PCM": 134.2}, {"member": "SiF₃–CH₂SiH₃", "ωB97M-V": 132.3, "PBE0-D3(BJ)": 115.4, "r²SCAN-D4": 74.1, "LC-ωPBE-D3(BJ)": 154.3, "CCSD(T)": 128.6, "ωB97M-V in C-PCM": 137.8}], "agreement": {"margin": 4.0, "all methods": {"on_each_member's_sign": {"agree": 4, "disagree": 0}, "on_each_pair's_order": {"agree": 5, "disagree": 0, "too_close_to_tell": 1}}, "PBE0-D3(BJ) against ωB97M-V": {"on_each_member's_sign": {"agree": 4, "disagree": 0}, "on_each_pair's_order": {"agree": 5, "disagree": 0, "too_close_to_tell": 1}, "mean_difference": -15.5, "mean_absolute_difference_as_percent_of_the_mean_size": 10.8, "mean_absolute_difference_in_changes_between_members_as_percent_of_their_mean_size": 10.8}, "r²SCAN-D4 against ωB97M-V": {"on_each_member's_sign": {"agree": 4, "disagree": 0}, "on_each_pair's_order": {"agree": 5, "disagree": 0, "too_close_to_tell": 1}, "mean_difference": -54.0, "mean_absolute_difference_as_percent_of_the_mean_size": 37.5, "mean_absolute_difference_in_changes_between_members_as_percent_of_their_mean_size": 27.2}, "LC-ωPBE-D3(BJ) against ωB97M-V": {"on_each_member's_sign": {"agree": 4, "disagree": 0}, "on_each_pair's_order": {"agree": 5, "disagree": 0, "too_close_to_tell": 1}, "mean_difference": 22.6, "mean_absolute_difference_as_percent_of_the_mean_size": 15.7, "mean_absolute_difference_in_changes_between_members_as_percent_of_their_mean_size": 11.4}, "ωB97M-V in C-PCM against ωB97M-V": {"on_each_member's_sign": {"agree": 4, "disagree": 0}, "on_each_pair's_order": {"agree": 5, "disagree": 0, "too_close_to_tell": 1}, "mean_difference": 1.57, "mean_absolute_difference_as_percent_of_the_mean_size": 1.5, "mean_absolute_difference_in_changes_between_members_as_percent_of_their_mean_size": 20.4}, "CCSD(T) against ωB97M-V": {"on_each_member's_sign": {"agree": 2, "disagree": 0}, "on_each_pair's_order": {"agree": 0, "disagree": 0, "too_close_to_tell": 1}, "mean_difference": -3.05, "mean_absolute_difference_as_percent_of_the_mean_size": 2.3, "mean_absolute_difference_in_changes_between_members_as_percent_of_their_mean_size": null}}}, {"quantity": "the free energy of the whole reaction with the neutral reagent, between separate molecules with no explicit water at 25 °C, in kJ/mol", "methods_and_checks": ["Each cluster is a free molecule, whose name gives the bond that breaks after a dash, or as atoms 1 and 2 of its SMILES, and one step's rate isn't a film's etch rate. The functionals' values are def2-TZVPD single points by PySCF 2.15.1, in SMD water unless another continuum is named, on B3LYP-D4's structures, which a learned potential proposed, and with B3LYP-D4's vibrations. Any CCSD(T) is Psi4 1.11's DLPNO, with MP2's correction to the basis limit and ωB97M-V's solvation. The separate reactants are the cluster alone, and the etchant with its waters, each at 1 mol/L but for water, which is pure.", "Against eight measured equilibria, ωB97M-V's net reactions are 28 kJ/mol (109%) too favourable for the four in which HF replaces a borate's OH, and 6 (47%) off on average for the rest."], "members": [{"member": "Si(OH)₃–CH₂SiH₃", "ωB97M-V": -306.9, "PBE0-D3(BJ)": -299.4, "r²SCAN-D4": -303.5, "LC-ωPBE-D3(BJ)": -303.7, "CCSD(T)": -315.1, "ωB97M-V in C-PCM": -308.7}, {"member": "Si(OH)₂F–CH₂SiH₃", "ωB97M-V": -299.1, "PBE0-D3(BJ)": -292.4, "r²SCAN-D4": -296.7, "LC-ωPBE-D3(BJ)": -296.1, "CCSD(T)": -308.5, "ωB97M-V in C-PCM": -300.7}, {"member": "Si(OH)F₂–CH₂SiH₃", "ωB97M-V": -296.0, "PBE0-D3(BJ)": -288.9, "r²SCAN-D4": -293.0, "LC-ωPBE-D3(BJ)": -292.7, "CCSD(T)": -306.1, "ωB97M-V in C-PCM": -298.4}, {"member": "SiF₃–CH₂SiH₃", "ωB97M-V": -290.3, "PBE0-D3(BJ)": -282.9, "r²SCAN-D4": -286.9, "LC-ωPBE-D3(BJ)": -287.0, "CCSD(T)": -300.7, "ωB97M-V in C-PCM": -293.1}], "agreement": {"margin": 4.0, "all methods": {"on_each_member's_sign": {"agree": 4, "disagree": 0}, "on_each_pair's_order": {"agree": 5, "disagree": 0, "too_close_to_tell": 1}}, "PBE0-D3(BJ) against ωB97M-V": {"on_each_member's_sign": {"agree": 4, "disagree": 0}, "on_each_pair's_order": {"agree": 5, "disagree": 0, "too_close_to_tell": 1}, "mean_difference": 7.18, "mean_absolute_difference_as_percent_of_the_mean_size": 2.4, "mean_absolute_difference_in_changes_between_members_as_percent_of_their_mean_size": 5.1}, "r²SCAN-D4 against ωB97M-V": {"on_each_member's_sign": {"agree": 4, "disagree": 0}, "on_each_pair's_order": {"agree": 5, "disagree": 0, "too_close_to_tell": 1}, "mean_difference": 3.05, "mean_absolute_difference_as_percent_of_the_mean_size": 1.0, "mean_absolute_difference_in_changes_between_members_as_percent_of_their_mean_size": 6.4}, "LC-ωPBE-D3(BJ) against ωB97M-V": {"on_each_member's_sign": {"agree": 4, "disagree": 0}, "on_each_pair's_order": {"agree": 5, "disagree": 0, "too_close_to_tell": 1}, "mean_difference": 3.2, "mean_absolute_difference_as_percent_of_the_mean_size": 1.1, "mean_absolute_difference_in_changes_between_members_as_percent_of_their_mean_size": 1.9}, "CCSD(T) against ωB97M-V": {"on_each_member's_sign": {"agree": 4, "disagree": 0}, "on_each_pair's_order": {"agree": 5, "disagree": 0, "too_close_to_tell": 1}, "mean_difference": -9.53, "mean_absolute_difference_as_percent_of_the_mean_size": 3.2, "mean_absolute_difference_in_changes_between_members_as_percent_of_their_mean_size": 13.8}, "ωB97M-V in C-PCM against ωB97M-V": {"on_each_member's_sign": {"agree": 4, "disagree": 0}, "on_each_pair's_order": {"agree": 5, "disagree": 0, "too_close_to_tell": 1}, "mean_difference": -2.15, "mean_absolute_difference_as_percent_of_the_mean_size": 0.7, "mean_absolute_difference_in_changes_between_members_as_percent_of_their_mean_size": 7.9}}}]}